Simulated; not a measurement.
{"formula": "K3Sr2PaTe6", "space_group": "C2/m", "property": "relaxed structure and formation energy", "method": {"name": "r²SCAN+rVV10", "program": "dft", "known_error": "On compounds of Pa to Cm in our tests, with or without rVV10, it missed over 50 measured formation enthalpies by 0.07 to 0.08 eV per atom and 147 volumes by 2.2% on average. Its competing phases and elements may have used any of our builds. Put on one zero, their energies agreed within 0.13 meV per atom in nine of ten, but about one magnetic run in fifty ended in another state."}, "notes": ["A learned potential took the relaxation's first steps, and DFT finished it. No distortion of lower symmetry was looked for, except any that an order of spins or orbitals brings, so the crystal may be unstable against one.", "The values with spin–orbit coupling rest on a further run, with no atom moved. All the others leave it out. With Pa to Cm we haven't tested the coupling's effect on the formation energy against measurement, and it can differ much between functionals and between programs.", "The hull is built from a list of measured and predicted phases of these elements, in the same method. Most of those were relaxed by a learned potential and then loosely by DFT, which in a few left the potential's cell as it was.", "In our tests the cohesive energies of Th to Cm missed by up to 1 eV per atom.", "A label such as K1 counts that element's sites, in the structure's order.", "The formation energy is relative to bcc K, fcc Sr (ferromagnetic in r²SCAN+rVV10, unlike the real metal; the moments lower that metal by about 8 meV per Sr atom), tetragonal Pa and trigonal Te.", "Our list of phases has no other structure of this formula, so none was compared.", "Few compounds of Pa have been made, so a missing competing phase is likelier than usual.", "Protactinium has no stable isotope, so this crystal is radioactive.", "The gap in r²SCAN+rVV10 is typically 20 to 30% too narrow, by our tests.", "With spin–orbit coupling a gap in r²SCAN+rVV10 is usually too narrow, so it needn't be nearer the real one than the gap without."], "values": {"formation_energy_eV_per_atom": -1.522, "energy_above_hull_meV_per_atom": 0, "cohesive_energy_eV_per_atom": 3.9, "band_gap_eV": 1.49, "gap_is_direct": true, "least_direct_gap_eV": 1.49, "density_g_per_cm3": 4.71, "volume_Å3_per_atom": 37.87, "magnetic_order": "none", "formation_energy_with_spin_orbit_eV_per_atom": -1.527, "band_gap_with_spin_orbit_eV": 1.26, "least_direct_gap_with_spin_orbit_eV": 1.26, "dimensions_of_bonding": 3, "is_polar": false, "nearest_neighbours_Å": {"Pa–Te": 3.03, "Sr–Te": 3.31, "K–Te": 3.45}, "neighbours": {"K1": "6 Te (4 at 3.45 and 2 at 3.70 Å) [KTe₆ octahedron, angles 77 to 103°]", "K2": "6 Te (2 at 3.46, 2 at 3.50 and 2 at 3.61 Å) [KTe₆ octahedron, angles 76 to 100°]", "Sr": "6 Te at 3.31 Å [SrTe₆ octahedron, angles 81 to 95°]", "Pa": "6 Te at 3.03 Å [PaTe₆ octahedron]", "Te1": "1 Pa at 3.03 Å, 2 Sr at 3.31 Å and 3 K (2 at 3.50 and 1 at 3.70 Å)", "Te2": "1 Pa at 3.03 Å, 2 Sr at 3.31 Å and 3 K (1 at 3.45, 1 at 3.46 and 1 at 3.61 Å)"}, "lowest_mixture_of_other_formulas": [{"formula": "K3PaTe4", "space_group": "P2/c", "share_of_atoms": 0.667, "formation_energy_eV_per_atom": -1.236, "structure_is_by_analogy": true}, {"formula": "SrTe", "space_group": "Fm-3m", "share_of_atoms": 0.333, "formation_energy_eV_per_atom": -2.04, "structure_is_from": "the Materials Project"}], "energy_above_that_mixture_meV_per_atom": -18}, "structure": {"cell": {"a": 8.086, "b": 13.989, "c": 8.477, "beta": 108.59}, "sites": [["K", "2a", 0, 0, 0], ["K", "4g", 0, 0.3254, 0], ["Sr", "4h", 0, 0.1656, 0.5], ["Pa", "2d", 0, 0.5, 0.5], ["Te", "4i", 0.2688, 0, 0.7195], ["Te", "8j", 0.2259, 0.3463, 0.7176]], "relaxed_in": "r²SCAN+rVV10", "before_relaxation": {"source": "a calculated one from the Alexandria database", "space_group": "C2/m", "cell": {"a": 8.173, "b": 14.153, "c": 8.617, "beta": 108.58}, "sites": [["K", "2a", 0, 0, 0], ["K", "4g", 0, 0.3271, 0], ["Sr", "4h", 0, 0.1661, 0.5], ["Pa", "2d", 0, 0.5, 0.5], ["Te", "4i", 0.268, 0, 0.7143], ["Te", "8j", 0.2243, 0.347, 0.7142]]}}, "notes_on_the_results": {"notes": ["Through its 6 Te, Sr shares edges with 3 Sr and 3 Pa. Through its 6 Te, Pa shares edges with 6 Sr. That count leaves out K.", "The relaxed crystal is itself among the listed phases, one from Alexandria.", "No moments survive from a start with parallel spins.", "The band gap is direct, at the zone-boundary point k = (0, 1, 0.5). Here k is in the reciprocal axes of the conventional cell."]}, "run_times": {"relaxation_and_ground_state": ["The learned potential PET-MAD, first guess at the structure, which DFT may not use (12 atoms): 9 s on 4 vCPUs (AMD EPYC).", "r²SCAN+rVV10 single point, 2 runs (12 atoms): 17 s (16 k-points) and 23 s (3×3×3 k-mesh, spin-polarised) on 4 vCPUs.", "r²SCAN+rVV10 relaxation, 2 runs (12 atoms): 13 s (3×3×3 k-mesh, 6 steps) and 14 s (100 k-points, 2 steps) on 16 vCPUs (AMD EPYC).", "r²SCAN+rVV10 single point with band energies, 2 runs (12 atoms, 3×3×3 k-mesh): 11 s (bands at 76 k-points) and 11 s (bands at 60 k-points) on 16 vCPUs (AMD EPYC).", "r²SCAN+rVV10+SOC single point with band energies, 2 runs (12 atoms, 16 k-points): 17 s (bands at 11 k-points) and 17 s (with a search for the band edges over many further k-points) on 16 vCPUs.", "Together these used 25 vCPU-minutes."]}}